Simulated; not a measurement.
{"formula": "Rb3RhF6", "space_group": "C2/m", "property": "effective masses", "method": {"name": "r²SCAN without spin–orbit coupling or phonons, as the bare bands' conductivity masses, averaged over each edge's carriers at 300 K", "program": "The DFT code and BoltzTraP2 26.3.1"}, "notes": ["A carrier's mass is the harmonic mean over directions.", "The distance to the next band is the least at one k-point, among the states within 0.1 eV of the edge.", "A density-of-states mass gives the effective density of states at 300 K, and can lie under the conductivity mass where a band isn't parabolic.", "Values are capped at 50 mₑ. A heavier mass is only rough, and the interpolation's noise can make it far too light.", "Coordinates of k are in the reciprocal axes of the conventional cell.", "The remaining notes are on the crystal's structure and ground state.", "In our tests on compounds of Rh, Ir, Pd, Pt or Au with oxygen or a halogen, the gap in r²SCAN was typically 30 to 50% narrower than HSE06's, which may itself be too wide."], "caution": "Some of these results are doubtful; see the notes after them.", "structure": {"cell": {"a": 10.83, "b": 6.24, "c": 6.607, "beta": 123.21}, "sites": [["Rb", "2a", 0, 0, 0], ["Rb", "4i", 0.2388, 0, 0.7312], ["Rh", "2d", 0, 0.5, 0.5], ["F", "4i", 0.2942, 0, 0.2094], ["F", "8j", 0.0516, 0.2763, 0.3444]], "relaxed_in": "r²SCAN", "starting_structure": "a calculated one from the Alexandria database"}, "values": {"electron_mass_mₑ": 5.9, "electron_masses_by_direction_mₑ": {"at 22° from the normal to the ab plane": 5.3, "along b": 6.1, "along [10−1]": 6.4}, "electron_density_of_states_mass_mₑ": 11, "effective_density_of_conduction_states_at_300_K_per_cm3": 9.3e+20, "conduction_bottom_at": "zone-boundary point k = (1, 0, 0)", "distance_to_the_next_conduction_band_eV": 0.0, "hole_mass_mₑ": "over 50", "hole_masses_by_direction_mₑ": {"along b": 44, "at 2° from a": "over 50", "at 2° from the normal to the ab plane": "over 50"}, "hole_density_of_states_mass_mₑ": 41, "effective_density_of_valence_states_at_300_K_per_cm3": 6.7e+21, "valence_top_at": "zone-boundary point k = (1, 0, −0.5)", "distance_to_the_next_valence_band_eV": 0.0}, "ground_state": {"method": "r²SCAN", "program": "dft", "energy_above_hull_meV_per_atom": 0, "magnetic_order": "none"}, "notes_on_the_results": {"notes": ["Holes, whose edge lies at the zone-boundary point k = (1, 0, −0.5): 43.7 mₑ along b, 57 at 2° from a and 120 at 2° from the normal to the ab plane, with a harmonic mean of 61. Their density-of-states mass, with all bands and valleys, is 41.4 mₑ. At the edge's own wavevector, the next band lies 0.04 eV lower. Among the states within 0.1 eV of the edge, that vertical distance falls to zero.", "The remaining notes are on the crystal's structure and ground state.", "The crystal's relaxation moved far from the starting structure.", "The crystal's relaxation began in space group P-1 with 10 atoms in the primitive cell, and ended within 0.03 Å of the higher symmetry of space group C2/m."], "on_the_method": {"known_error": "We have no test on bands as narrow as its electrons' and holes', whose masses depend strongly on the functional, and whose real carriers often hop as small polarons."}}, "run_times": {"this_property": ["r²SCAN single point with band energies, 4 runs (10 atoms, 48 k-points): from 8 s (bands at 172 k-points) to 16 s (bands at 301 k-points) on 16 vCPUs, summing to 46 s.", "BoltzTraP2, band interpolation and Boltzmann transport (10 atoms, 5 bands, 433 irreducible k-points): 4 s on 4 vCPUs (AMD EPYC).", "Together these used 13 vCPU-minutes."]}}